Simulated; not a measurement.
{"formula": "CaNi5P3", "space_group": "Cmcm", "property": "electric field gradients and quadrupole couplings", "method": {"name": "r²SCAN", "program": "our DFT code", "known_error": "In our tests on 74 crystals, 83 quadrupole couplings of various elements lay typically 10% from the measured ones, and within 25% four times in five, though small ones can be far off."}, "notes": ["The gradients are for atoms at rest. Vzz is the tensor's principal value of largest size. A coupling is the size of eQVzz/h, for the isotope's tabulated quadrupole moment Q (Stone, IAEA, INDC(NDS)-0833, 2021). A site's number counts its element's sites in the structure's order."], "caution": "Some of these results are doubtful; see the notes after them.", "values": {"sites": {"Ca": {"Vzz_1e21_V_per_m2": 0.21, "asymmetry": 0.16, "Vzz_axis": "along a", "isotope": "43Ca", "quadrupole_coupling_size_MHz": 0.204, "highest_NQR_line_MHz": 0.044}, "Ni1": {"Vzz_1e21_V_per_m2": -2.66, "asymmetry": 0.73, "isotope": "61Ni", "quadrupole_coupling_size_MHz": 10.4, "highest_NQR_line_MHz": 5.66}, "Ni2": {"Vzz_1e21_V_per_m2": -1.26, "asymmetry": 0.43, "isotope": "61Ni", "quadrupole_coupling_size_MHz": 4.93, "highest_NQR_line_MHz": 2.54}, "Ni3": {"Vzz_1e21_V_per_m2": -1.14, "asymmetry": 0.76, "isotope": "61Ni", "quadrupole_coupling_size_MHz": 4.45, "highest_NQR_line_MHz": 2.43}, "P1": {"Vzz_1e21_V_per_m2": 1.55, "asymmetry": 0.4}, "P2": {"Vzz_1e21_V_per_m2": -1.22, "asymmetry": 0.23}}}, "structure": {"cell": {"a": 3.538, "b": 11.588, "c": 11.409}, "sites": [["Ca", "4c", 0, 0.1602, 0.25], ["Ni", "4a", 0, 0, 0], ["Ni", "8f", 0, 0.1988, 0.5705], ["Ni", "8f", 0, 0.4513, 0.1449], ["P", "4c", 0, 0.8833, 0.25], ["P", "8f", 0, 0.3811, 0.5404]], "relaxed_in": "r²SCAN", "starting_structure": "a calculated one from the Alexandria database"}, "ground_state": {"method": "r²SCAN", "program": "our DFT code", "energy_above_hull_meV_per_atom": 0, "magnetic_order": "none"}, "notes_on_the_results": {"notes": ["The gradient at Ni1, Ni2 and Ni3 is less sure than the known error says. In our repeats of gradients over 0.3 × 10²¹ V/m² that passed our other checks, our DFT code's and VASP's sizes differed by over a quarter at 17 of 48 sites of Ni and 12 of 44 of Ir, against 4% of all others.", "At Ni1, Ni2, Ni3, P1 and P2, a coarser mesh of k-points may change the gradient by up to a quarter, or by 0.04 × 10²¹ V/m² where it is small."]}, "run_times": {"this_property": ["Our DFT code, r²SCAN single point with electric field gradients, 2 runs (18 atoms): 27 s (450 k-points) and 38 s (768 k-points) on 16 vCPUs (AMD EPYC)."]}}